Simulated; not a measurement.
{"step": "SiH3N(CH3)2* → N(CH3)2* + SiH3*", "covered_by": "Cl*, 6 in the cell, or 5.7 a nm²", "face": "δ-Ni₂Si(100)", "about": "Part of a network of reactions for the thermal atomic layer deposition of Ni2Si on itself. The slab was cut from the crystal at rev-vdW-DF2's lattice (a = 5.016, b = 3.715, c = 7.040 Å), and is 6.9 Å thick, with its lowest 44% of atoms held and Ni outermost. In rev-vdW-DF2 it had the lowest surface energy, by only 1 to 3%, of 57 endings of 9 low-index faces that aren't polar, each in its smallest cell, at chemical potentials midway between those of the film's equilibria with its two neighbouring solids. In rev-vdW-DF2's tests of this slab with Cl, CO and an adatom, a finer k-mesh than the energies' moved an energy of adsorption by up to 0.007 eV (0.5%), a wider cell (where the site was the same) by 0.009 eV (0.7%), and more held layers by 0.07 eV (5.0%), where the percentages are of those energies' mean size. The film is taken to be this form of the crystal, though it may grow in another, or be amorphous.", "method": "Plane-wave PAW DFT in our DFT code. rev-vdW-DF2 made the structures and vibrations, from starts that learned potentials proposed, and r²SCAN+rVV10, optB88-vdW and RPBE are single points on those structures. optB88-vdW is close kin to rev-vdW-DF2, so their agreement shows little. RPBE has no dispersion, so it binds large fragments too weakly, to the slab and to each other. A star marks what is adsorbed. Energies are electronic, with no zero-point energy unless they say so. PET-MAD ran with D3 dispersion. The slab is Ni48Si24, with its lowest 32 atoms held, in a cell of 1.05 nm² by 22.5 Å, with a dipole correction. Its k-mesh is 2×2 shifted for structures and 3×3 for energies, which are extrapolated from a Gaussian smearing of 0.2 eV. Each energy had a search for lower electronic states. rev-vdW-DF2's also tested for a magnet, and the other methods have spin only where it found one. In a bond or a structure the slab's atoms are marked (s) and the layer's (l), and z is from the slab's highest atom under the layer alone. Atoms count as bonded within 1.22 times the sum of their covalent radii plus 0.1 Å, and hollows of different stacking aren't told apart. Wavenumbers are with the slab held still, so by the reduced mass the stretch of a bond to one of its atoms is too low, by up to about half where that atom is much the lighter. The layer is held still too, so the stretch of a heavy atom's bond to one of its light atoms can be several times too low. The layer's copies are spectators, and whatever the equation names is added to them. Every structure has that same count, which stay whole on the slab but are arranged anew, and its energy is taken against the layer alone, as its own search arranged it, which needn't be the lowest way. What is added can squeeze the spectators into the rest of a small cell, which can cost more than on a wide face at this coverage. Only a metal atom that is added, bare or in a complex, may bond to spectators, and not if one of its ligands is their like. Any other bond to one counts as another species, and so as another step. Whether such a layer would form, or last at a process's temperature, isn't tested here. Each reactant and product is at its lowest found, in a cell of its own with the whole layer. But SiH3N(CH3)2* was sought by landing the free molecule, so a lower form may lie behind a barrier. A path may pass through such a form, and the values still count from the given one.", "the_layer_alone_in_rev-vdW-DF2": {"copies_by_their_bonds": {"Cl to 2 Ni": 4, "Cl to 1 Ni and 1 Si": 2}}, "search": "The learned potential PET-MAD began 18 scans and 40 guesses with the bonds half made, tried tops in 64 further arrangements of the spectators, and refined the lowest. DFT tried 1 of its lowest paths, and a lower one may exist. Moves between sites, of the spectators too, are taken to be faster than the step.", "known_errors": ["Against 15 barriers of small molecules on Ru, Rh, Ir and NiAl, derived from measurements (three are those of functionals that match molecular beams, one of them RPBE), the mean absolute error was 0.41 eV (46% of the mean size) in rev-vdW-DF2, 0.50 (55%) in r²SCAN+rVV10, 0.35 (39%) in optB88-vdW and 0.16 (18%) in RPBE. On average rev-vdW-DF2 put the 7 from the gas 0.56 eV (77%) too low, the 5 splittings on the surface 0.29 eV (31%) too low and the 3 recombinations 0.28 eV (22%) too high. In rev-vdW-DF2, 29 differences between them of over 0.2 eV (0.87 on average) were 58% off, and 86% had the right sign. So rev-vdW-DF2 missed our pass mark (0.2 eV and 25%, with differences under 50% off and 85% right in sign). RPBE met it. Trends between faces are barely tested. No measured case had a halogen, a precursor or a large ligand, or was on Mo or a silicide.", "That check is of clean faces. Among spectators only two values were checked, water's binding among O on Ru and CO's barrier to burning among O on Rh (with 0.44 of a layer, against the measured 0.5), and the mean absolute error was 0.18 eV (20% of the mean size) in rev-vdW-DF2, 0.33 (37%) in r²SCAN+rVV10, 0.18 (21%) in optB88-vdW and 0.27 (30%) in RPBE. These are too few for a pass.", "A lower arrangement may exist. A fragment that is no step's reactant has seldom had such a start.", "Of 161 random states and tops on covered faces, a search twice as long from another seed found one lower by over 0.1 eV for 29 (18%), by 1.12 eV at most, and only a higher one for 25. It found one for 1 of the 2 that had none.", "In 14 random cases with no spin in the narrower cells, VASP's r²SCAN+rVV10 gave the saddles' heights over their two ends within 0.008 eV of this program's on average (1.0% of their mean size), and 0.04 eV at worst."], "outcome": "The top is a saddle that was converged on DFT's forces, with a negative curvature along its mode. DFT relaxations from its two sides gave the structures before and after it. Those could stop at 0.05 eV/Å, so either may be a shelf and no true minimum.", "top_above_the_reactants_eV": {"covered": {"rev-vdW-DF2": 0.71, "r²SCAN+rVV10": 0.7, "optB88-vdW": 0.73, "RPBE": 1.43, "range": "0.73 eV, 82% of their mean size (0.03 eV without RPBE)"}, "clean": {"rev-vdW-DF2": 0.89, "r²SCAN+rVV10": 0.93, "optB88-vdW": 0.89, "RPBE": 1.05}}, "top_above_the_free_molecule_eV": {"covered": {"rev-vdW-DF2": -1.0, "r²SCAN+rVV10": -1.33, "optB88-vdW": -0.97, "RPBE": 0.89, "range": "2.22 eV, 212% of their mean size (0.36 eV without RPBE)", "signs": "differ, but only by RPBE's"}, "clean": {"rev-vdW-DF2": -1.37, "r²SCAN+rVV10": -1.62, "optB88-vdW": -1.27, "RPBE": -0.09}}, "rise_of_the_top_from_the_clean_face_eV": {"rev-vdW-DF2": 0.36, "r²SCAN+rVV10": 0.29, "optB88-vdW": 0.29, "RPBE": 0.98, "range": "0.69 eV, 144% of their mean size (0.07 eV without RPBE)", "signs": "agree"}, "entrance": "PET-MAD pressed the molecule through the layer onto the slab and lifted it off in several ways, and DFT relaxed only the highest point of the lowest one or two, with the height of its centre held and springs that keep its bonds from stretching far, which can raise it. A point whose layer then moved by over 0.8 Å is passed over, so the easiest way in may be lower. It lay 2.1 Å from the slab, and at -0.52 eV against the free molecule in rev-vdW-DF2. So no clear barrier over the gas was seen, but the potential may hide one further in.", "rates": {"about": "By transition-state theory, at kT/h over the highest in free energy of the top and the two sides, with no tunnelling, diffusion or count of equivalent paths. Where two fragments meet, a constant is per site, and is to be multiplied by both coverages. The adsorbate's atoms vibrate harmonically on a rigid slab, with imaginary modes and those under 50 cm⁻¹ raised to that, which understates the entropy of what is loosely bound. They leave out the layer's own vibrations and the entropy of its arrangements. The products apart have no energy here, so no rise to them is counted.", "°C": [200, 300, 400], "forward": {"rev-vdW-DF2_zero_point_change_to_the_top_eV": 0.07, "rev-vdW-DF2_prefactor_over_the_top_at_300_°C_per_s": "1.6e+11", "log10_rate_constant_per_s": {"rev-vdW-DF2": [2.9, 4.3, 5.3], "r²SCAN+rVV10": [3.0, 4.4, 5.4], "optB88-vdW": [2.7, 4.2, 5.2], "RPBE": [-4.8, -2.0, -0.1], "range": [7.8, 6.4, 5.5], "range_without_RPBE": [0.3, 0.2, 0.2]}}, "from_the_gas": {"about": "Of an ideal gas that is trapped at every collision, and then either leaves or takes this step, on 15 sites a nm². It assumes a free way to where the path begins, which may be a ready hole in the layer, so the real chance may be orders of magnitude lower.", "collisions_per_site_and_s_at_10_Pa": [9300.0, 8500.0, 7800.0], "log10_chance_per_collision_if_the_way_in_is_free": {"rev-vdW-DF2": [0.0, 0.0, -0.1], "r²SCAN+rVV10": [0.0, 0.0, 0.0], "optB88-vdW": [0.0, 0.0, -0.2], "RPBE": [-16.8, -15.0, -13.6], "range": [16.8, 15.0, 13.6], "range_without_RPBE": [0.0, 0.0, 0.2]}}}, "in_rev-vdW-DF2": {"apart": {"SiH3N(CH3)2*": "Si to 2 Ni; H to 1 Ni (×2)", "SiH3*": "Si to 2 Ni; H to 1 Ni"}, "along_the_path": {"before": {"eV_against_the_top_on_the_structures_mesh": -0.7, "parting_N5–Si10_Å": 1.82, "bonded": "N to 1 Ni; Si to 2 Ni; H to 1 Ni"}, "top": {"eV_against_the_top_on_the_structures_mesh": 0.0, "parting_N5–Si10_Å": 2.12, "bonded": "N to 1 Ni and 1 Si; Si to 2 Ni; H to 1 Ni"}, "after": {"eV_against_the_top_on_the_structures_mesh": -0.41, "parting_N5–Si10_Å": 2.98, "bonded": "N to 1 Ni and 1 Si; Si to 2 Ni; H to 1 Ni"}}, "at_the_top": {"bonds_to_the_slab_Å": {"N5–Ni(s)": [2.14], "N5–Si(s)": [2.19], "Si10–Ni(s)": [2.25, 2.35], "H12–Ni(s)": [1.53]}, "own_bonds_Å": {"C1–N5": 1.49, "N5–C6": 1.49, "N5–Si10": 2.12, "Si10–H11": 1.49, "Si10–H12": 1.81, "Si10–H13": 1.49}, "bader_charge_e": 0.04, "bader_charges_e": {"C1": 0.27, "N5": -1.28, "C6": 0.27, "Si10": 2.12}, "work_function_eV": {"the_layer_alone": 5.86, "with_it": 5.43}, "wavenumbers_cm-1": "228i 126 143 181 207 236 264 283 311 325 383 394 453 513 771 814 860 875 938 996 1085 1116 1118 1196 1388 1408 1415 1430 1443 1457 1786 2175 2196 2939 2941 3013 3014 3081 3082", "to_the_nearest_spectators_Å": ["H3–Cl(l) 2.53", "H8–Cl(l) 2.68", "H4–Cl(l) 2.68"], "structure_Å": "C1 0.00 0.00 1.92; H2 -0.25 -0.20 2.98; H3 0.80 0.75 1.90; H4 0.33 -0.93 1.46; N5 -1.20 0.51 1.21; C6 -1.77 1.68 1.92; H7 -1.07 2.52 1.90; H8 -2.72 1.96 1.46; H9 -1.96 1.42 2.98; Si10 -2.65 -1.02 1.54; H11 -3.53 -0.16 2.37; H12 -3.89 -2.32 1.33; H13 -1.75 -1.86 2.37; Si(s) -0.41 1.34 -0.65; Ni(s) -1.98 -0.32 -0.60; Ni(s) -3.66 -2.09 -0.16; Cl(l) 1.36 3.21 2.02; Cl(l) -5.40 1.93 1.47; Cl(l) 0.45 -3.61 1.47"}}, "doubts": ["Some of these results are doubtful; see the notes after them."], "notes_on_the_results": {"doubts": ["On PET-MAD 7 of 56 starts of SiH3N(CH3)2* broke up, so it may split where it reaches the slab, as most of those starts put it in a ready hole in the layer. Its state is only the lowest that stayed whole.", "In rev-vdW-DF2 1 of 5 starts of SiH3N(CH3)2* on the clean face didn't stay as they were. The lowest of those became SiH2N(CH3)2* + H*, 0.04 eV below the given state, which may be short-lived.", "On PET-MAD 17 of 112 starts of SiH3N(CH3)2* on the clean face broke up, so it may split as it lands. Its state is only the lowest that stayed whole."]}, "run_times": ["a search for a fragment's layers with the learned potential PET-MAD (86 atoms): 2,637 s on 16 vCPUs (AMD EPYC).", "anneals by molecular dynamics, and relaxations with a learned potential, and not DFT (78 atoms): 63 s on one shared H100.", "relaxations with a learned potential, and not DFT (78 atoms): 1 s on one shared H100.", "rev-vdW-DF2 relaxation of a slab in our DFT code, 5 runs (78 atoms): 54 to 78 s each on 16 vCPUs (AMD EPYC, Intel Xeon).", "rev-vdW-DF2 single point on a slab in our DFT code, with a search for lower electronic states, 3 runs (78 to 91 atoms): 32 to 375 s each on 16 vCPUs (AMD EPYC, Intel Xeon).", "a search for a fragment's poses with the learned potential PET-MAD (85 atoms): 817 s on 16 vCPUs (AMD EPYC).", "a search for a step's saddles with the learned potential PET-MAD, 2 runs (85 to 91 atoms): 651 to 1,703 s each on 16 vCPUs (AMD EPYC).", "a search for a fragment's poses among spectators with the learned potential PET-MAD (91 atoms): 784 s on 16 vCPUs (Intel Xeon).", "rev-vdW-DF2 search for a saddle and its ends in our DFT code, with the learned potential PET-MAD choosing the steps (91 atoms): 409 s on 16 vCPUs (AMD EPYC).", "r²SCAN+rVV10 single point on a slab in our DFT code, with a search for lower electronic states, 2 runs (78 to 91 atoms): 183 to 489 s each on 16 vCPUs (AMD EPYC, Intel Xeon).", "optB88-vdW single point on a slab in our DFT code, with a search for lower electronic states, 2 runs (78 to 91 atoms): 41 to 69 s each on 16 vCPUs (AMD EPYC).", "RPBE single point on a slab in our DFT code, with a search for lower electronic states, 2 runs (78 to 91 atoms): 54 to 71 s each on 16 vCPUs (AMD EPYC, Intel Xeon).", "rev-vdW-DF2 force constants of an adsorbate by finite differences in our DFT code, 3 runs (91 atoms): 369 to 536 s each on 16 vCPUs (AMD EPYC, Intel Xeon)."]}